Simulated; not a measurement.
{"series": "Capture at the levels of As_Ga–Be_Ga in zinc-blende GaAs", "what_changes": "the charge", "about": "These values are gathered from the members' own records, and the series may have further members that aren't given here. A pair of members is compared in the methods that have both. The methods disagree on it if two put it in opposite orders, each by more than any stated margin, and it's otherwise too close to tell if one is within that margin. Signs are counted likewise. A percentage is null where the mean size is within the margin. Agreement between methods doesn't show that they're right.", "quantities": [{"quantity": "the level above the valence band, in eV", "methods_and_checks": ["DFT, in supercells of 120 to 224 sites, with the screened hybrid HSE06, r²SCAN with 1/ε∞ of exact exchange (DD-r²SCAN), the middle-range hybrid HISS and plain r²SCAN. Each has its own band edges and its own curves, along the line between the two charges' minima. A small v is a vacancy. HSE06's levels passed their lab check, missing 55 measured ones, mostly in Si, Ge and GaN, by 0.13 eV on average (10% of the gap), while HISS's and r²SCAN's failed it. HSE06's differences within a host missed by 0.14 eV, nearly their own mean size, its only three in oxides were about 0.4 eV too shallow, and no gate oxide or silicon nitride was checked."], "members": [{"member": "(+1/0)", "HSE06": 0.73, "DD-r²SCAN": 0.66, "HISS": 0.94}, {"member": "(0/-1)", "HSE06": 1.08, "DD-r²SCAN": 1.05, "HISS": 1.3, "r²SCAN": 0.82}]}, {"quantity": "the mean of the two charges' relaxation energies, in eV", "methods_and_checks": ["DFT, in supercells of 120 to 224 sites, with the screened hybrid HSE06, r²SCAN with 1/ε∞ of exact exchange (DD-r²SCAN), the middle-range hybrid HISS and plain r²SCAN. Each has its own band edges and its own curves, along the line between the two charges' minima. A small v is a vacancy. These missed their lab check: 20 in HSE06, mostly in GaN, were too large by 0.17 eV on average (53% of their mean), as an offset and not a factor, though changes within a host were good to 28%."], "members": [{"member": "(+1/0)"}, {"member": "(0/-1)"}]}, {"quantity": "the classical barrier to capturing an electron, in eV, where the level is in the gap and the curves give one under 2.5", "methods_and_checks": ["DFT, in supercells of 120 to 224 sites, with the screened hybrid HSE06, r²SCAN with 1/ε∞ of exact exchange (DD-r²SCAN), the middle-range hybrid HISS and plain r²SCAN. Each has its own band edges and its own curves, along the line between the two charges' minima. A small v is a vacancy. These missed their lab check: half of 16 in HSE06 were 0.12 to 2.3 eV where the measured activation energy is under 0.09, so a high one doesn't show that the real capture is slow."], "members": [{"member": "(+1/0)", "note": "HSE06's, DD-r²SCAN's and r²SCAN's rest on an extended curve."}, {"member": "(0/-1)", "HSE06": 0.05, "DD-r²SCAN": 0.07, "r²SCAN": 0.0}]}, {"quantity": "the classical barrier to capturing a hole, in eV, where the level is in the gap and the curves give one under 2.5", "methods_and_checks": ["DFT, in supercells of 120 to 224 sites, with the screened hybrid HSE06, r²SCAN with 1/ε∞ of exact exchange (DD-r²SCAN), the middle-range hybrid HISS and plain r²SCAN. Each has its own band edges and its own curves, along the line between the two charges' minima. A small v is a vacancy. These missed their lab check: half of 16 in HSE06 were 0.12 to 2.3 eV where the measured activation energy is under 0.09, so a high one doesn't show that the real capture is slow."], "members": [{"member": "(+1/0)"}, {"member": "(0/-1)", "note": "HSE06's is over 2.5."}]}]}